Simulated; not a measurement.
{"formula": "Sr2PdCu3As4", "space_group": "P-4m2", "property": "optical response and colour of a metal", "method": {"name": "r²SCAN", "program": "dft", "known_error": "In our tests on 21 metals, its reflectance near 633 nm missed the measured one by 4 percentage points in the median, but by 19 to 28 in copper, TiN and AuAl₂, and in an earlier test by 38 in VN."}, "notes": ["The spectrum is that of independent particles, without local fields or spin–orbit coupling. The free electrons' damping isn't calculated, but taken as 0.1 eV. The transitions between bands are smeared by 0.1 eV, and their lifetimes, which would smooth peaks and dips, are left out.", "A reflectance is a flat surface's at normal incidence, and the colour is that of its mirror reflection in daylight. They and ε are means over polarisations. The film is free-standing and has that mean ε, and the sunlight is AM1.5G. The sphere is far smaller than the wavelength, and a value for a range is a mean over photon energy. The dip is the lowest clear local minimum from 390 to 750 nm, and its place is only rough.", "r²SCAN puts the filled d bands of Cu too high, so any transitions from them begin too low, in a true metal by some tenths of an eV.", "The lowest plasmon is taken as the first energy at which ε₁ rises through zero with an ε₂ under 2, or under 5 if that zero is sharp. The strongest peak of energy loss can lie far higher. Over 8 eV ε₁ often grazes zero, so the plasmon can be many eV wide, and another zero could have counted. Its energy hasn't been tested against measurement."], "values": {"unscreened_plasma_energy_of_free_electrons_eV": 4.34, "least_unscreened_plasma_energy_over_polarisations_eV": 3.01, "polarisation_of_plasmon_and_onset": "across c", "lowest_plasmon_eV": 14.57, "interband_onset_eV": null, "reflectance_percent": {"450 nm": 32, "550 nm": 28, "633 nm": 49, "650 nm": 51}, "permittivity_at_633_nm": {"ε1": -2.6, "ε2": 5.5}, "dip_in_reflectance": {"wavelength_nm": 550, "reflectance_percent": 28}, "interband_ε2": {"0.5 eV": 68, "0.75 eV": 54, "1 eV": 27, "1.25 eV": 10, "1.5 eV": 5.9, "2 eV": 5.0, "3 eV": 8.7, "5 eV": 7.5}, "plasmonic_quality_−ε1/ε2_at_633_nm": 0.47, "colour_CIELAB": {"L*": 65, "a*": 14, "b*": 2, "C*": 14}, "sunlight_absorbed_by_an_opaque_piece_percent": 43, "daylight_through_a_10_nm_film_percent": 58, "width_of_hyperbolic_range_eV": 0.0, "absorption_of_a_small_sphere_in_water_um2_per_um3": {"400 to 700 nm": 23, "700 to 1350 nm": 8.9}, "mean_interband_ε2_from_800_to_2500_nm": 31}, "structure": {"cell": {"a": 4.361, "c": 9.958}, "sites": [["Sr", "2g", 0, 0.5, 0.25], ["Pd", "1a", 0, 0, 0], ["Cu", "1b", 0.5, 0.5, 0], ["Cu", "2g", 0, 0.5, 0.621], ["As", "1c", 0.5, 0.5, 0.5], ["As", "1d", 0, 0, 0.5], ["As", "2g", 0, 0.5, 0.8666]], "relaxed_in": "r²SCAN", "starting_structure": "a calculated one from the Alexandria database"}, "ground_state": {"method": "r²SCAN", "program": "dft", "energy_above_hull_meV_per_atom": 26, "magnetic_order": "none"}, "notes_on_the_results": {"notes": ["The free electrons' plasma energy is 4.34 eV (4.9 across c and 3.0 along c). The plasmon is given for light polarised across c, where the crystal conducts best. That polarisation's ε₁ first rises through zero at 2.23 eV, but with an ε₂ of 5.1 that is too damped to count as a plasmon. The lowest zero that is sharp, or has little loss, is the plasmon at 14.57 eV.", "Up to 8 eV, the mean ε₂ of the transitions between bands has local peaks of 11 at 3.2 eV and 6.8 at 6.9 eV. For light polarised across c, the ε₂ of the transitions between bands is already over 1 at 0.3 eV, the lowest energy that is looked at, so no onset is given. A clear window, in which it stays under 1 just above the plasmon, is looked for only where the plasmon lies under 5 eV.", "At 633 nm, by axis, ε is −5.3 + 5.5i across c and 2.7 + 5.7i along c. Depending on the polarisation, it reflects 60% across c and 26% along c, a contrast of 33 points by the unrounded values.", "Between 0.5 and 5 eV, a small sphere of it in water absorbs with its most prominent peak at 2.08 eV, where its cross-section for each volume is 36 μm² per μm³ and ε is −2.9 + 4.7i for the polarisation that absorbs most. By 5 eV that cross-section has risen further, to 56. The sphere's plasmon needs ε₁ near −3.5 and a small ε₂.", "From 4.28 eV to 5.58 eV, ε₁ is negative for one polarisation and positive for another, and that is the widest of several such stretches. But to count as hyperbolic it has to be larger in size than ε₂ in both, and no such range is 0.05 eV wide. Within that stretch it comes nearest at 5.43 eV, where ε is −0.82 + 6.6i across c and 1.1 + 8.7i along c."]}, "run_times": {"this_property": ["r²SCAN single point with independent-particle optics (10 atoms, 294 k-points, 147-point k-mesh for the optics, 150 bands, k·p interpolation between the k-points): 96 s on 4 vCPUs (AMD EPYC)."]}}